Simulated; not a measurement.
{"material": "amorphous SiO₂/largely crystalline HfO₂ with an oxide layer of 50% Bi and 50% Rb", "family": "dipole layers between amorphous silica and largely crystalline hafnia", "design": {"dopant": "Rb", "codopant": "Bi", "share": 50}, "added_cations_1e14_per_cm2": {"Bi": 3.63, "Rb": 3.63}, "method": "Learned potentials made this structure. NEP89 quenched the two films, and PET-MAD relaxed them, and then, with every mass set to 25 u, melted the middle of the stack at 5000 K, held it at 3200 K for 4.5 ps, cooled it to 1400 K in 9 ps and then to 100 K, and relaxed it. r²SCAN at 500 eV (PAW, Γ point, dipole correction) then relaxed it for up to 12 steps, towards 0.12 eV/Å. Atoms tagged 0 stayed where the potentials put them, and those tagged 2 moved as one body. The undoped stacks' and crystalline oxides' values were calculated beforehand in the DFT code, with the same PAW files. A threshold shift is the vacuum step of a blank, which is the same stack with a layer of HfO₂, less this stack's.", "check_against_measurements": "This method missed its check: for six elements, differences between mean shifts were 0.32 V off, where 0.25 was allowed and predicting no change gives 0.44. That supports a large change's direction, and not its size. The other quantities are unchecked. No measured shift was compared for Bi. No measured shift was compared for Rb.", "limits": "There is no silicon channel, gate metal or fixed charge, and the layer was put at the interface by hand. The potentials have no explicit long-range electrostatics. PET-MAD's energies favour large dipoles more than r²SCAN's do, so it probably exaggerates differences between layers. The slab's free faces can set its gap. The melt's height is fixed by an assumed volume for each oxide, which the added thickness mostly repeats.", "note": "This is one small glass. Its step scatters from glass to glass by 0.6 to 1.2 V, depending on the layer, so only the mean of many is a prediction. A state's shares are as the DFT code divides it among the atoms, and another division would give other shares.", "zero_of_the_shifts": "The blank only adds HfO₂ to HfO₂, which should shift nothing, yet its vacuum step lies 0.26 ± 0.05 V from that of the stack with no layer, for an unknown cause. So the zero of these shifts is unsure by about that much, and those from the blank were mostly more negative than the measured ones.", "threshold_shift_of_all_cells_V": {"mean": -1.422, "standard_error": 0.084, "cells": 125, "mean_from_the_stack_with_no_layer": -1.171}, "r2SCAN": {"vacuum_step_hafnia_less_silica_eV": -0.82, "slab_gap_eV": 2.868, "highest_filled_state_shares": {"O": 0.84, "Si": 0.01, "Hf": 0.02, "Rb": 0.0, "Bi": 0.12}, "lowest_empty_state_shares": {"O": 0.43, "Si": 0.01, "Hf": 0.03, "Rb": 0.04, "Bi": 0.49}, "threshold_shift_V": -1.076, "largest_force_left_eV_per_angstrom": 0.137, "dopants": {"Bi": {"effective_coordination_number": 4.17, "oxygen_bond_angstrom": 2.254, "share_of_its_oxygens_on_Si": 0.62, "share_of_its_oxygens_on_Hf": 0.5}, "Rb": {"effective_coordination_number": 5.7, "oxygen_bond_angstrom": 2.936, "share_of_its_oxygens_on_Si": 0.86, "share_of_its_oxygens_on_Hf": 0.18}}, "Si_O_Si_bridges": 42, "oxygens_on_one_Si": 13, "O_O_bonds": 0}, "structure_from_the_learned_potentials": {"cell_angstrom": [10.5, 10.5, 30.0], "elements": "O O O O Si Si O Si Si Si Si O O Si O O O O Si O O O Si O O O Si Si O Si Si Si Si O O O O Si O O O Si O Si O O O O Si O O O O O O Si Si O Si O O O O O Si O O O O Si O O Hf O O O O O O O O O O O O O O Hf O Hf O Hf O O Hf O O O O O Hf Hf O Hf O O O O O Hf O Hf Hf Hf O Hf O Hf O Hf O O O O O O Hf Hf Hf O Hf O O O Hf Hf Hf O O O O Hf Hf O Rb Rb Bi Bi O O O Rb O Rb Bi O O O O Bi", "tags": "1110011010111111010010010010010001010111011110111000001101001110101001011121111211222112221122121211212122222221122212121212111222121121211211121111111111111111", "positions_angstrom": [[1.688, 2.662, 9.817], [1.024, 4.306, 13.962], [0.835, 4.304, 18.956], [1.158, 9.436, 7.547], [10.282, 9.322, 8.353], [6.486, 7.051, 12.668], [6.66, 0.595, 12.254], [3.871, 9.848, 6.861], [8.964, 4.76, 17.016], [7.702, 5.45, 6.813], [3.822, 0.206, 9.769], [4.006, 6.831, 11.142], [1.537, 4.917, 11.392], [3.13, 7.863, 17.157], [4.807, 9.945, 13.601], [0.121, 2.871, 11.569], [6.388, 6.367, 6.613], [9.02, 1.071, 10.533], [8.786, 3.986, 9.206], [4.925, 8.612, 6.691], [10.248, 4.61, 9.449], [4.45, 1.598, 9.183], [5.206, 7.167, 7.374], [9.002, 9.849, 12.48], [5.641, 7.363, 8.939], [8.546, 9.056, 5.773], [3.604, 6.548, 12.751], [4.771, 2.083, 7.669], [7.656, 3.997, 6.078], [1.241, 4.218, 9.945], [1.164, 9.407, 5.935], [3.706, 4.853, 8.269], [9.131, 0.048, 6.176], [4.847, 4.949, 9.468], [3.899, 6.18, 7.334], [8.187, 3.518, 10.647], [9.299, 10.493, 7.806], [9.107, 2.424, 11.459], [6.494, 8.531, 12.036], [5.08, 6.816, 13.499], [9.624, 7.906, 7.893], [9.885, 10.361, 11.187], [3.495, 4.892, 13.008], [7.999, 0.514, 13.148], [4.87, 9.992, 10.753], [0.422, 7.996, 5.527], [2.604, 0.586, 10.698], [6.466, 6.092, 11.299], [5.257, 6.374, 10.204], [3.931, 3.467, 7.438], [6.352, 2.299, 7.537], [4.395, 0.877, 6.626], [0.125, 0.099, 5.47], [2.744, 9.601, 5.676], [2.344, 7.31, 13.263], [1.561, 1.775, 11.244], [9.46, 7.758, 6.257], [0.652, 0.514, 11.926], [7.792, 2.586, 6.884], [8.871, 6.288, 6.037], [7.62, 6.865, 13.78], [8.566, 2.043, 12.94], [3.448, 7.898, 18.811], [8.246, 1.367, 5.894], [5.565, 9.858, 12.224], [8.867, 2.793, 8.095], [2.458, 2.575, 12.405], [2.251, 5.004, 8.968], [7.91, 5.144, 8.418], [2.058, 4.142, 12.742], [3.472, 9.816, 8.449], [10.299, 9.328, 9.996], [1.889, 2.463, 19.076], [2.14, 9.144, 17.073], [1.458, 9.474, 24.528], [4.407, 7.996, 16.223], [7.675, 5.793, 17.018], [8.412, 5.861, 20.817], [6.166, 4.172, 18.913], [6.7, 5.976, 24.53], [3.175, 9.472, 20.838], [3.285, 4.153, 18.848], [1.772, 7.723, 22.711], [9.515, 9.479, 24.478], [9.512, 5.983, 24.485], [9.094, 3.502, 16.019], [0.459, 2.455, 20.582], [5.553, 0.726, 24.099], [4.302, 4.233, 22.518], [8.144, 5.979, 23.008], [5.731, 9.417, 20.608], [4.661, 7.695, 20.433], [4.302, 0.726, 22.512], [7.028, 4.228, 22.715], [7.189, 5.959, 19.199], [7.027, 0.727, 22.714], [3.185, 6.026, 20.806], [4.258, 5.986, 24.476], [6.066, 7.618, 18.819], [0.438, 5.972, 20.724], [5.556, 4.227, 24.102], [4.54, 0.677, 20.383], [7.026, 7.728, 22.717], [4.596, 4.146, 20.364], [1.775, 0.726, 22.71], [9.554, 0.727, 22.524], [9.514, 2.477, 24.479], [6.701, 9.478, 24.53], [1.773, 4.23, 22.705], [2.89, 9.475, 22.994], [4.259, 9.478, 24.467], [9.832, 0.71, 20.41], [1.913, 9.58, 19.164], [0.31, 0.725, 24.105], [9.554, 4.23, 22.525], [5.552, 7.727, 24.103], [0.678, 0.674, 18.801], [0.31, 4.226, 24.106], [8.57, 7.728, 18.942], [0.308, 7.724, 24.109], [0.456, 9.522, 20.69], [1.456, 5.972, 24.529], [8.409, 9.516, 20.837], [1.457, 2.479, 24.522], [5.97, 0.607, 18.8], [3.161, 2.474, 20.846], [7.105, 2.344, 19.1], [2.893, 5.977, 22.997], [8.142, 9.478, 23.006], [4.26, 2.478, 24.466], [9.886, 4.226, 20.42], [6.701, 2.477, 24.526], [8.574, 0.685, 18.807], [3.206, 0.776, 18.882], [8.145, 2.477, 23.005], [9.903, 7.75, 20.445], [2.892, 2.479, 22.992], [5.677, 2.38, 20.581], [8.405, 2.52, 20.747], [9.555, 7.724, 22.524], [2.394, 6.41, 17.154], [1.931, 5.956, 19.22], [7.193, 9.377, 19.132], [4.302, 7.726, 22.515], [2.265, 9.888, 14.091], [10.027, 8.219, 16.525], [9.523, 1.567, 16.663], [6.428, 7.36, 15.814], [5.693, 5.935, 20.641], [8.749, 4.215, 18.607], [0.872, 7.739, 19.008], [5.375, 3.068, 11.627], [1.069, 2.54, 17.031], [10.21, 6.792, 12.41], [1.559, 4.463, 16.043], [7.83, 0.276, 14.729], [7.29, 1.971, 16.998], [10.324, 5.581, 16.694], [7.133, 9.277, 16.913], [6.123, 0.455, 16.082]]}, "structure_after_r2SCAN": {"cell_angstrom": [10.5, 10.5, 30.0], "elements": "O O O O Si Si O Si Si Si Si O O Si O O O O Si O O O Si O O O Si Si O Si Si Si Si O O O O Si O O O Si O Si O O O O Si O O O O O O Si Si O Si O O O O O Si O O O O Si O O Hf O O O O O O O O O O O O O O Hf O Hf O Hf O O Hf O O O O O Hf Hf O Hf O O O O O Hf O Hf Hf Hf O Hf O Hf O Hf O O O O O O Hf Hf Hf O Hf O O O Hf Hf Hf O O O O Hf Hf O Rb Rb Bi Bi O O O Rb O Rb Bi O O O O Bi", "tags": "1110011010111111010010010010010001010111011110111000001101001110101001011121111211222112221122121211212122222221122212121212111222121121211211121111111111111111", "positions_angstrom": [[1.612, 2.658, 9.858], [0.895, 4.499, 13.87], [0.45, 3.14, 18.584], [1.158, 9.436, 7.547], [10.282, 9.322, 8.353], [6.508, 6.968, 12.618], [6.567, 0.497, 12.09], [3.871, 9.848, 6.861], [8.581, 3.62, 16.77], [7.702, 5.45, 6.813], [3.796, 0.209, 9.77], [4.016, 6.808, 11.079], [1.501, 4.934, 11.348], [2.683, 6.722, 16.802], [4.752, 9.816, 13.519], [0.074, 2.843, 11.668], [6.388, 6.367, 6.613], [9.094, 1.064, 10.475], [8.786, 3.986, 9.206], [4.925, 8.612, 6.691], [10.238, 4.625, 9.44], [4.45, 1.598, 9.183], [5.206, 7.167, 7.374], [8.978, 9.76, 12.331], [5.641, 7.363, 8.939], [8.546, 9.056, 5.773], [3.564, 6.573, 12.669], [4.771, 2.083, 7.669], [7.656, 3.997, 6.078], [1.228, 4.225, 9.919], [1.164, 9.407, 5.935], [3.706, 4.853, 8.269], [9.131, 0.048, 6.176], [4.86, 4.921, 9.443], [3.899, 6.18, 7.334], [8.188, 3.491, 10.641], [9.299, 10.493, 7.806], [9.08, 2.375, 11.462], [6.51, 8.461, 12.014], [5.064, 6.792, 13.414], [9.624, 7.906, 7.893], [9.934, 10.348, 11.145], [3.434, 4.941, 12.986], [7.898, 0.34, 12.991], [4.783, 9.842, 10.692], [0.422, 7.996, 5.527], [2.66, 0.678, 10.757], [6.477, 6.036, 11.242], [5.271, 6.345, 10.168], [3.931, 3.467, 7.438], [6.352, 2.299, 7.537], [4.395, 0.877, 6.626], [0.125, 0.099, 5.47], [2.744, 9.601, 5.676], [2.306, 7.387, 13.079], [1.539, 1.798, 11.312], [9.46, 7.758, 6.257], [0.673, 0.483, 11.942], [7.792, 2.586, 6.884], [8.871, 6.288, 6.037], [7.589, 6.623, 13.728], [8.454, 1.884, 12.88], [3.023, 6.697, 18.448], [8.246, 1.367, 5.894], [5.51, 9.744, 12.126], [8.867, 2.793, 8.095], [2.401, 2.638, 12.473], [2.251, 5.004, 8.968], [7.91, 5.144, 8.418], [1.985, 4.221, 12.733], [3.472, 9.816, 8.449], [10.368, 9.311, 9.977], [1.519, 1.291, 18.72], [1.666, 7.977, 16.751], [1.09, 8.313, 24.183], [3.958, 6.965, 15.892], [7.24, 4.538, 16.722], [8.049, 4.728, 20.445], [5.773, 3.059, 18.617], [6.332, 4.815, 24.186], [2.814, 8.293, 20.488], [2.904, 3.019, 18.529], [1.404, 6.563, 22.366], [9.148, 8.318, 24.133], [9.144, 4.822, 24.14], [9.03, 2.429, 15.756], [0.096, 1.289, 20.235], [5.185, -0.435, 23.754], [3.935, 3.072, 22.173], [7.777, 4.818, 22.664], [5.36, 8.286, 20.224], [4.266, 6.584, 20.068], [3.934, -0.435, 22.168], [6.66, 3.067, 22.37], [6.792, 4.857, 18.841], [6.659, -0.434, 22.37], [2.814, 4.881, 20.476], [3.89, 4.825, 24.131], [5.672, 6.52, 18.368], [0.077, 4.801, 20.399], [5.188, 3.067, 23.757], [4.168, -0.435, 20.03], [6.658, 6.567, 22.372], [4.222, 3.022, 20.031], [1.408, -0.435, 22.366], [9.187, -0.433, 22.18], [9.146, 1.316, 24.134], [6.333, 8.317, 24.186], [1.405, 3.069, 22.36], [2.522, 8.314, 22.65], [3.891, 8.318, 24.123], [9.458, -0.466, 20.095], [1.509, 8.4, 18.853], [-0.058, -0.435, 23.761], [9.186, 3.069, 22.181], [5.184, 6.566, 23.758], [0.278, -0.527, 18.504], [-0.057, 3.066, 23.761], [8.163, 6.618, 18.564], [-0.06, 6.564, 23.764], [0.076, 8.334, 20.384], [1.089, 4.812, 24.184], [8.025, 8.359, 20.487], [1.089, 1.319, 24.177], [5.607, -0.458, 18.455], [2.806, 1.307, 20.5], [6.76, 1.264, 18.825], [2.525, 4.816, 22.652], [7.775, 8.317, 22.662], [3.892, 1.317, 24.122], [9.534, 3.054, 20.096], [6.333, 1.316, 24.181], [8.191, -0.459, 18.494], [2.822, -0.405, 18.54], [7.777, 1.316, 22.66], [9.498, 6.576, 20.086], [2.524, 1.318, 22.648], [5.308, 1.26, 20.285], [8.056, 1.364, 20.452], [9.187, 6.564, 22.18], [2.014, 5.224, 16.766], [1.542, 4.796, 18.916], [6.818, 8.297, 18.771], [3.934, 6.565, 22.17], [2.185, 9.705, 14.352], [9.578, 7.164, 16.001], [9.274, 0.421, 16.446], [6.005, 6.435, 15.661], [5.319, 4.858, 20.282], [8.377, 2.999, 18.322], [0.472, 6.563, 18.682], [5.321, 3.045, 11.685], [0.805, 1.239, 16.75], [10.178, 6.834, 12.137], [0.978, 3.503, 15.773], [7.626, -0.157, 14.489], [7.047, 1.082, 16.772], [9.857, 4.607, 16.567], [6.734, 8.339, 16.486], [5.823, -0.328, 15.741]]}, "run_times": ["melt and quench of 2 cells with the learned potential PET-MAD, 64 runs (160 atoms): 1,852 to 6,949 s each on 4 vCPUs (AMD EPYC, Intel Xeon).", "r²SCAN relaxation, 125 runs (160 atoms): 99 to 931 s each on 16 vCPUs (AMD EPYC, Intel Xeon).", "HSE06 single point, 3 runs (160 atoms): 389 to 431 s each on 16 vCPUs (AMD EPYC)."]}